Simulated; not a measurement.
{"formula": "Mg5TaPt6", "space_group": "Cmmm", "property": "electric field gradients and quadrupole couplings", "method": {"name": "r²SCAN", "program": "dft", "known_error": "These runs use's own PAW data, which differ from the ground state's."}, "notes": ["The gradients are for atoms at rest. Vzz is the tensor's principal value of largest size. A coupling is the size of eQVzz/h, for the isotope's tabulated quadrupole moment Q (Stone, IAEA, INDC(NDS)-0833, 2021). A site's number counts its element's sites in the structure's order.", "Spin–orbit coupling is left out, which can move the gradients at and beside Ta and Pt. In our tests it moved some heavy elements' by next to nothing, and Bi's in Bi₂Se₃ by over half."], "caution": "Some of these results are doubtful; see the notes after them.", "structure": {"cell": {"a": 4.629, "b": 13.954, "c": 5.909}, "sites": [["Mg", "2a", 0, 0, 0], ["Mg", "4i", 0, 0.3325, 0], ["Mg", "4j", 0, 0.3275, 0.5], ["Ta", "2d", 0, 0, 0.5], ["Pt", "4l", 0, 0.5, 0.2554], ["Pt", "8n", 0, 0.1599, 0.2489]], "relaxed_in": "r²SCAN", "starting_structure": "a calculated one from the Alexandria database"}, "values": {"sites": {"Mg1": {"Vzz_1e21_V_per_m2": 0.48, "asymmetry": 0.94, "isotope": "25Mg", "quadrupole_coupling_size_MHz": 2.31, "highest_NQR_line_MHz": 0.617}, "Mg2": {"Vzz_1e21_V_per_m2": -0.52, "asymmetry": 0.64, "isotope": "25Mg", "quadrupole_coupling_size_MHz": 2.49, "highest_NQR_line_MHz": 0.699}, "Mg3": {"Vzz_1e21_V_per_m2": -0.33, "asymmetry": 0.73, "isotope": "25Mg", "quadrupole_coupling_size_MHz": 1.56, "highest_NQR_line_MHz": 0.433}, "Ta": {"Vzz_1e21_V_per_m2": -4.61, "asymmetry": 0.56, "isotope": "181Ta", "quadrupole_coupling_size_MHz": 353, "highest_NQR_line_MHz": 73.2}, "Pt1": {"Vzz_1e21_V_per_m2": -7.29, "asymmetry": 0.78, "Vzz_axis": "along c (towards a neighbouring Pt)"}, "Pt2": {"Vzz_1e21_V_per_m2": -12.7, "asymmetry": 0.58, "Vzz_axis": "towards a neighbouring Pt"}}}, "ground_state": {"method": "r²SCAN", "program": "dft", "energy_above_hull_meV_per_atom": 26, "magnetic_order": "none"}, "notes_on_the_results": {"notes": ["At Pt1, a coarser mesh of k-points changes the gradient by 7%.", "By Löwdin's projections in the DFT code, Pt1's d orbitals hold 9.20 electrons, and dxy + dx²−y² − (dxz + dyz)/2 − dz² is +0.08, with z along the axis of Vzz; Pt2's d orbitals hold 9.30 electrons, and dxy + dx²−y² − (dxz + dyz)/2 − dz² is +0.08, with z along the axis of Vzz. These counts move charge from anions to cations, so they compare only between sites with like neighbours, and to about 0.03 electron. A positive imbalance makes Vzz more positive, but uneven p orbitals, which aren't counted, often outweigh it.", "The gradient at Pt1 and Pt2 is what is left of large parts that cancel.", "At Mg1, Mg2, Mg3 and Ta, a coarser mesh of k-points may change the gradient by up to a quarter, or by 0.04 × 10²¹ V/m² where it is small.", "We haven't compared a gradient at Pt1 and Pt2 with measurement, so the known error doesn't cover it.", "Where the asymmetry is near 1, Vzz's sign and axis say little."]}, "run_times": {"this_property": ["r²SCAN single point with electric field gradients (12 atoms, 1,050 k-points): 2.5 min on 4 vCPUs (Intel Xeon).", "r²SCAN single point with electric field gradients on a coarser k-mesh as a check (12 atoms, 480 k-points): 93 s on 4 vCPUs (Intel Xeon).", "r²SCAN single point (12 atoms, 480 k-points): 15 s on 16 vCPUs (Intel Xeon).", "Together these used 20 vCPU-minutes."]}}